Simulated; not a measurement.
{"formula": "La3Cu2Ga9", "space_group": "Immm", "property": "Bader charges", "method": {"name": "r²SCAN, with Bader's analysis of the density", "program": "our DFT code", "known_error": "In our tests on over 100 crystals, our DFT code's and VASP's mean charges of an element differed by 0.01 e in the median, and by about 0.3 e at most, in perchlorates, where our DFT code's match a calculation with all the electrons."}, "notes": ["Sites are numbered by element in the order of the structure's list, and are given only where an element's atoms differ by 0.05 e or more.", "A Bader charge is not an oxidation state: in a salt it's usually smaller, and in an alloy it also counts how the atoms share the space.", "Our own script averages the atoms' charges, and gives any maximum of the density on a bond between two like atoms of a non-metal or metalloid to those atoms.", "Electrons between the atoms, as in an electride, count as an atom's unless the density has a maximum there."], "values": {"mean_charges_e": {"La": 1.38, "Cu": -0.35, "Ga": -0.38}, "charges_of_unlike_sites_e": {"Ga1": -0.39, "Ga2": -0.32, "Ga3": -0.44}, "mean_basin_volumes_Å3": {"La": 22.2, "Cu": 16.3, "Ga": 19.5}}, "structure": {"cell": {"a": 4.349, "b": 9.945, "c": 12.689}, "sites": [["La", "2a", 0, 0, 0], ["La", "4i", 0, 0, 0.3182], ["Cu", "4h", 0, 0.2266, 0.5], ["Ga", "2d", 0.5, 0, 0.5], ["Ga", "8l", 0, 0.2749, 0.1315], ["Ga", "8l", 0, 0.3667, 0.3367]], "relaxed_in": "r²SCAN", "starting_structure": "a calculated one from the Alexandria database"}, "ground_state": {"method": "r²SCAN", "program": "our DFT code", "energy_above_hull_meV_per_atom": 84, "magnetic_order": "none"}, "run_times": {"this_property": ["Our DFT code, r²SCAN single point with Bader charges (14 atoms, 324 k-points): 16 s on 16 vCPUs (AMD EPYC)."]}}